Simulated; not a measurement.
{"formula": "LaPd2AsP", "space_group": "P4/nmm", "property": "orbital make-up of the electronic states", "method": {"name": "r²SCAN, with Löwdin's projections of the states", "program": "our DFT code", "known_error": "In our tests on 61 crystals, our DFT code and VASP agreed within 0.05 eV on a centre and 1 point on a share nine times in ten, but another choice of orbitals often changes a share by 10 to 60% of itself, and typically moves a centre by 0.1 eV, or by 0.3 for an early metal's d and 0.7 for a metal's p."}, "notes": ["Our DFT code projects the states on free atoms' orbitals, made orthogonal by Löwdin's method, and our own script averages over energy, so counts and shares are approximate.", "A shell's centre is the mean energy of the middle 80% of its filled states, over all its element's atoms, and its marks are the means around their 10% and 90% points. Its count includes its share of the bonds, so a formally empty shell has one too.", "Energies are from the Fermi level, and states are counted down to −12 eV, or −17 for La 5d, As 4s, As 4p and P 3p. A shell may have gaps between its marks, so its centre is a mean and needn't be a level. Weight in a distant band can pull a mark far out, and the centre too.", "Densities of states are of both spins, and are converged to about 5%, except beside narrow peaks and in dips. Those at the Fermi level are averaged over about 0.1 eV, so beside a steep edge they take in its tail.", "The rest of the states lies in shells that aren't named, such as most elements' outer s, or in no orbital, as between the atoms. Most metals' empty p shells aren't projected on, so their neighbours' counts and shares take in part of that weight.", "The d shell of La is wide enough to take in part of the neighbours' states, so its weight in the filled states and at the Fermi level can be too high.", "The f shell of La is empty in the free atom, so its count is mixed in from other states, and its weight in the filled states and at the Fermi level depends much on the projection."], "values": {"filled_shells": {"La 5d": {"electrons_per_atom": 2.1, "centre_eV": -2.94, "lower_mark_eV": null, "upper_mark_eV": -0.5}, "La 4f": {"electrons_per_atom": 0.2, "centre_eV": -2.1, "lower_mark_eV": -5.5, "upper_mark_eV": -0.3}, "Pd 4d": {"electrons_per_atom": 9.2, "centre_eV": -3.74, "lower_mark_eV": -5.6, "upper_mark_eV": -1.7}, "As 4s": {"electrons_per_atom": 1.6, "centre_eV": -11.36, "lower_mark_eV": -13.1, "upper_mark_eV": -3.7}, "As 4p": {"electrons_per_atom": 3.4, "centre_eV": -4.05, "lower_mark_eV": -6.6, "upper_mark_eV": -1.0}, "P 3p": {"electrons_per_atom": 3.7, "centre_eV": -3.89, "lower_mark_eV": -5.8, "upper_mark_eV": -0.7}}, "states_at_the_fermi_level_per_eV_per_atom": 0.32, "mean_states_per_eV_per_atom_in_ranges_from_the_fermi_level": {"−1.5 to 0 eV": 0.55, "−0.3 to 0 eV": 0.34, "0 to 0.3 eV": 0.37, "0 to 1.5 eV": 0.34}, "shares_at_the_fermi_level_percent": {"Pd 4d": 30, "P 3p": 22, "La 5d": 19, "As 4p": 15, "La 4f": 5, "As 4s": 2, "the rest": 6}, "states_at_the_fermi_level_per_eV_per_atom_of_its_element": {"La 5d": 0.31, "La 4f": 0.08, "Pd 4d": 0.25, "As 4s": 0.029, "As 4p": 0.24, "P 3p": 0.36}}, "structure": {"origin_choice": 2, "cell": {"a": 4.392, "c": 9.754}, "sites": [["La", "2c", 0.25, 0.25, 0.2448], ["Pd", "2a", 0.75, 0.25, 0], ["Pd", "2c", 0.25, 0.25, 0.6285], ["As", "2b", 0.75, 0.25, 0.5], ["P", "2c", 0.25, 0.25, 0.8726]], "relaxed_in": "r²SCAN", "starting_structure": "a calculated one from the Open Quantum Materials Database"}, "ground_state": {"method": "r²SCAN", "program": "our DFT code", "energy_above_hull_meV_per_atom": 32, "magnetic_order": "none"}, "notes_on_the_results": {"notes": ["Part of La 5d lies far down, among the s bands, which pull its lower mark down to −8.8 eV, so that isn't given as a value.", "Within 1.5 eV of the Fermi level the density of states, per eV and atom and averaged over about 0.1 eV, is highest (0.73) at −0.70 eV. Within 1.5 eV of the Fermi level it is lowest (0.20) at +1.15 eV."]}, "run_times": {"this_property": ["Our DFT code, r²SCAN single point with density of states (10 atoms, 256 k-points, 1,575-point k-mesh for the density of states): 17 s on 16 vCPUs (AMD EPYC)."]}}